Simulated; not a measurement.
{"formula": "Sc4Rh2Pt", "space_group": "R-3m", "property": "relaxed structure and formation energy", "method": {"name": "r²SCAN", "program": "dft", "known_error": "On alloys and other crystals with few anions or none in our tests, it missed measured formation enthalpies by 0.05 eV per atom and volumes by 1.5% on average. Its competing phases and elements may have used any of our builds. Put on one zero, their energies agreed within 0.13 meV per atom in nine of ten, but about one magnetic run in fifty ended in another state."}, "notes": ["A learned potential took the relaxation's first steps, and DFT finished it. No distortion of lower symmetry was looked for, except any that an order of spins or orbitals brings, so the crystal may be unstable against one.", "The values with spin–orbit coupling rest on a further run, with no atom moved. All the others leave it out.", "The hull is built from a list of measured and predicted phases of these elements, in the same method. Most of those were relaxed by a learned potential and then loosely by DFT, which in a few left the potential's cell as it was.", "In our tests the cohesive energies of 22 transition metals missed by 0.4 eV per atom on average, and a compound carries its elements' errors in proportion.", "The states at the Fermi level are averaged over about 0.1 eV.", "A label such as Sc1 counts that element's sites, in the structure's order.", "The formation energy is relative to hcp Sc (ferromagnetic in r²SCAN, unlike the real metal; the moments lower that metal by about 40 meV per Sc atom), fcc Rh and fcc Pt.", "Our list of phases has no other structure of this formula, so none was compared."], "structure": {"cell": {"a": 4.531, "c": 22.219}, "sites": [["Sc", "6c", 0, 0, 0.1275], ["Sc", "6c", 0, 0, 0.379], ["Rh", "6c", 0, 0, 0.252], ["Pt", "3a", 0, 0, 0]], "relaxed_in": "r²SCAN", "before_relaxation": {"source": "a calculated one from the Alexandria database", "space_group": "R-3m", "cell": {"a": 4.561, "c": 22.259}, "sites": [["Sc", "6c", 0, 0, 0.1276], ["Sc", "6c", 0, 0, 0.3789], ["Rh", "6c", 0, 0, 0.2516], ["Pt", "3a", 0, 0, 0]]}}, "values": {"formation_energy_eV_per_atom": -0.985, "energy_above_hull_meV_per_atom": 78, "cohesive_energy_eV_per_atom": 5.65, "band_gap_eV": 0.0, "states_at_fermi_level_per_eV_per_atom": 0.51, "unenhanced_sommerfeld_coefficient_mJ_per_K2_per_mol_of_atoms": 1.21, "density_g_per_cm3": 7.32, "volume_Å3_per_atom": 18.81, "magnetic_order": "none", "formation_energy_with_spin_orbit_eV_per_atom": -0.978, "band_gap_with_spin_orbit_eV": 0.0, "states_at_fermi_level_with_spin_orbit_per_eV_per_atom": 0.54, "dimensions_of_bonding": 3, "is_polar": false, "nearest_neighbours_Å": {"Sc–Rh": 2.73, "Sc–Pt": 2.81}, "neighbours": {"Sc1": "4 Rh (1 at 2.77 and 3 at 2.81 Å), 1 Pt at 2.83 Å and 6 Sc (3 at 3.14 and 3 at 3.18 Å)", "Sc2": "4 Rh (3 at 2.73 and 1 at 2.82 Å), 3 Pt at 2.81 Å and 6 Sc (3 at 3.18 and 3 at 3.31 Å)", "Rh": "8 Sc at 2.73 to 2.82 Å and 3 Pt at 3.18 Å", "Pt": "8 Sc (6 at 2.81 and 2 at 2.83 Å) and 6 Rh at 3.18 Å"}, "lowest_mixture_of_other_formulas": [{"formula": "ScRh", "space_group": "Pm-3m", "share_of_atoms": 0.571, "formation_energy_eV_per_atom": -1.075, "structure_is_from": "the Materials Project"}, {"formula": "Sc2Pt", "space_group": "Pnma", "share_of_atoms": 0.429, "formation_energy_eV_per_atom": -1.047, "structure_is_from": "the Materials Project"}], "energy_above_that_mixture_meV_per_atom": 78}, "notes_on_the_results": {"notes": ["No lower state came from starting with parallel spins."]}, "run_times": {"relaxation_and_ground_state": ["The learned potential PET-MAD, first guess at the structure, which DFT may not use (7 atoms): 10 s on 4 vCPUs (AMD EPYC).", "r²SCAN single point, 5 runs (7 atoms): from 5 s (64 k-points, spin-polarised) to 15 s (256 k-points, spin-polarised, light settings) on 4 vCPUs (AMD EPYC), summing to 48 s.", "r²SCAN relaxation (7 atoms, 256 k-points, 6 steps): 9 s on 4 vCPUs (AMD EPYC).", "r²SCAN single point with band energies (7 atoms, 392 k-points, bands at 180 k-points): 13 s on 4 vCPUs (AMD EPYC).", "r²SCAN single point with density of states (7 atoms, 196 k-points, 1,568-point k-mesh for the density of states): 15 s on 4 vCPUs (AMD EPYC).", "r²SCAN+SOC single point with density of states (7 atoms, 196 k-points, 1,568-point k-mesh for the density of states): 17 s on 16 vCPUs (Intel Xeon).", "Together these used 11 vCPU-minutes."]}}